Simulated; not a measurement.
{"material": "β-Al₀.₂₅Ga₁.₇₅O₃/β-AlIn₀.₅Ga₀.₅O₃ on β-Al₀.₂₅Ga₁.₇₅O₃(010)", "family": "junctions of β-Ga₂O₃'s alloys", "design": {"substrate": "beta-Al0.25Ga1.75O3", "face": "010", "first": "beta-Al0.25Ga1.75O3", "second": "beta-AlIn0.5Ga0.5O3"}, "junction": "β-Al₀.₂₅Ga₁.₇₅O₃/β-AlIn₀.₅Ga₀.₅O₃ on β-Al₀.₂₅Ga₁.₇₅O₃(010)", "structure": "β-gallia", "substrate": "β-Al₀.₂₅Ga₁.₇₅O₃", "face": "(010)", "method": {"program": "dft", "version": "0.2.0 for most permittivities and relaxations of superlattices", "settings": "PAW at 520 eV. Each layer is relaxed in r²SCAN as a strained bulk crystal. Its band edges are those of a dielectric-dependent hybrid, which is PBE0 with its share of exact exchange set once to the inverse of the layer's electronic permittivity in r²SCAN. r²SCAN adds the shifts from a finer k-mesh and from spin–orbit coupling. The potentials at the atoms of an r²SCAN superlattice line up the two layers, whose middles are held while the interfaces relax, and the barriers are the mean of its two interfaces'."}, "check_against_measurements": {"summary": "The barrier for electrons was compared with 10 measured junctions of β-(Al,Ga)₂O₃ on β-Ga₂O₃ (Bhuiyan et al., 2020, 2021 and 2023; Wakabayashi et al., 2018), each a valence offset from photoemission plus measured gaps, with up to 52% Al, which was rounded to eighths. Its mean error was 0.07 eV in a value and 0.12 eV in a change between two junctions, but nine of the ten come from one laboratory and are uncertain by 0.15 to 0.2 eV, and four are on (100), which isn't offered here since its calculated value depends by up to 0.2 eV on where the alloy's cell is cut. The barrier for holes, on which the type of alignment rests, failed its check, and the face's effect, alloys with In or more Al, other substrates and the gaps are unchecked.", "properties": {"barrier for electrons": {"bar": "met", "least_change_taken_as_resolved": "0.2 eV"}}, "failed": {"barrier for holes": "an error in a change of 0.133 eV, against a bar of 0.06 and 0.125 for predicting no change"}}, "warnings": "An alloy is one small ordered cell, the interfaces are undoped, and the atoms don't vibrate. Whether a layer could be grown, or would relax its strain, separate or take another structure, is untested.", "definitions": "The barrier for electrons is the second layer's conduction edge less the first's, and that for holes is the first's valence edge less the second's. Of the four methods, the last is the result, and the only one that the check against measurements speaks of. The substrate only sets the lattice in the plane. Strain is positive under tension, against a lattice that in an alloy is interpolated linearly between calculated ones.", "barriers_from_the_first_layer_into_the_second_eV": {"r²SCAN": {"electrons": -0.211, "holes": -0.034}, "HSE06": {"electrons": -0.287, "holes": -0.039}, "dielectric-dependent hybrid": {"electrons": -0.236, "holes": 0.082}, "that hybrid with spin–orbit coupling": {"electrons": -0.236, "holes": 0.082}}, "calculated_alignment": "between straddling and staggered, as one barrier is under 0.1 eV", "layers": [{"material": "β-Al₀.₂₅Ga₁.₇₅O₃", "is_an_ordered_model_of_an_alloy": true, "strains_along_the_cell_vectors_in_the_plane_percent": [0.0, 0.0], "principal_strains_in_the_plane_percent": [0.0, 0.0], "strain_along_the_growth_percent": -0.18, "mean_bonds_A": {"Al–O": 1.942, "Ga–O": 1.993, "Ga–O in tetrahedra": 1.843}, "electronic_permittivity_r2scan": 3.66, "share_of_exact_exchange": 0.273, "orbitals_of_the_edges_r2scan": {"valence": {"O 2p": 0.985, "Ga 4p": 0.005, "Ga 3d": 0.006}, "conduction": {"O 2s": 0.314, "O 2p": 0.026, "Al 3s": 0.039, "Ga 4s": 0.607, "Ga 4p": 0.013}}, "gap_eV": {"r²SCAN": 3.211, "HSE06": 4.351, "dielectric-dependent hybrid": 5.309, "that hybrid with spin–orbit coupling": 5.31}, "structure_before_relaxing_A": {"symbols": ["O", "O", "O", "O", "O", "O", "O", "O", "O", "O", "O", "O", "Al", "Ga", "Ga", "Ga", "Ga", "Ga", "Ga", "Ga"], "cell": [[5.785, 0.0, 0.0], [-2.9179, 11.843862, 0.0], [0.0, 0.0, 3.023]], "positions": [[0.154896, 1.954237, 0.0], [2.752158, 2.048988, 0.0], [0.039466, 5.874555, 0.0], [2.827633, 5.969306, 0.0], [0.114941, 9.794874, 0.0], [2.712203, 9.889625, 0.0], [4.286583, 0.047375, 1.5115], [1.573892, 3.872943, 1.5115], [4.171153, 3.967694, 1.5115], [-1.304054, 7.876168, 1.5115], [1.293208, 7.970919, 1.5115], [-1.419484, 11.796486, 1.5115], [2.976424, 4.026913, 0.0], [-0.109324, 7.816949, 0.0], [1.349626, 1.895018, 1.5115], [1.517474, 9.948844, 1.5115], [4.336464, 1.065948, 0.0], [-1.469364, 10.777914, 0.0], [-0.010414, 4.855983, 1.5115], [2.877514, 6.987878, 1.5115]]}, "structure_after_relaxing_A": {"symbols": ["O", "O", "O", "O", "O", "O", "O", "O", "O", "O", "O", "O", "Al", "Ga", "Ga", "Ga", "Ga", "Ga", "Ga", "Ga"], "cell": [[5.785, 0.0, 0.0], [-2.9179, 11.843862, 0.0], [0.0, 0.0, 3.017484]], "positions": [[0.157082, 1.990999, 0.0], [2.77587, 2.116999, 0.0], [0.026928, 5.853687, 0.0], [2.831387, 5.894978, 0.0], [0.114387, 9.785463, 0.0], [2.722528, 9.902598, 0.0], [4.29579, 0.057468, 1.508742], [1.608932, 3.893944, 1.508742], [4.114843, 3.992403, 1.508742], [-1.323788, 7.848258, 1.508742], [1.297678, 7.954128, 1.508742], [-1.413045, 11.827394, 1.508742], [2.962351, 4.040322, 0.0], [-0.109235, 7.778723, 0.0], [1.374997, 1.91109, 1.508742], [1.513877, 9.958215, 1.508742], [4.33982, 1.100389, 0.0], [-1.459147, 10.781283, 0.0], [-0.02691, 4.808947, 1.508742], [2.86665, 6.941329, 1.508742]]}}, {"material": "β-AlIn₀.₅Ga₀.₅O₃", "is_an_ordered_model_of_an_alloy": true, "strains_along_the_cell_vectors_in_the_plane_percent": [-0.58, -1.59], "principal_strains_in_the_plane_percent": [-2.2, -0.33], "strain_along_the_growth_percent": 1.27, "mean_bonds_A": {"In–O": 2.126, "Al–O": 1.972, "Al–O in tetrahedra": 1.785, "Ga–O in tetrahedra": 1.829}, "electronic_permittivity_r2scan": 3.44, "share_of_exact_exchange": 0.291, "orbitals_of_the_edges_r2scan": {"valence": {"O 2p": 0.968, "Al 3p": 0.019}, "conduction": {"O 2s": 0.267, "O 2p": 0.132, "In 5s": 0.216, "In 5p": 0.022, "Al 3s": 0.104, "Al 3p": 0.01, "Ga 4s": 0.24, "Ga 4p": 0.01}}, "gap_eV": {"r²SCAN": 2.965, "HSE06": 4.024, "dielectric-dependent hybrid": 5.155, "that hybrid with spin–orbit coupling": 5.156}, "structure_before_relaxing_A": {"symbols": ["O", "O", "O", "O", "O", "O", "O", "O", "O", "O", "O", "O", "In", "In", "Al", "Al", "Al", "Al", "Ga", "Ga"], "cell": [[5.785, 0.0, 0.0], [-2.9179, 11.843862, 0.0], [0.0, 0.0, 3.091609]], "positions": [[0.154896, 1.954237, 0.0], [2.752158, 2.048988, 0.0], [0.039466, 5.874555, 0.0], [2.827633, 5.969306, 0.0], [0.114941, 9.794874, 0.0], [2.712203, 9.889625, 0.0], [4.286583, 0.047375, 1.545804], [1.573892, 3.872943, 1.545804], [4.171153, 3.967694, 1.545804], [-1.304054, 7.876168, 1.545804], [1.293208, 7.970919, 1.545804], [-1.419484, 11.796486, 1.545804], [2.976424, 4.026913, 0.0], [-0.109324, 7.816949, 0.0], [1.349626, 1.895018, 1.545804], [1.517474, 9.948844, 1.545804], [4.336464, 1.065948, 0.0], [-1.469364, 10.777914, 0.0], [-0.010414, 4.855983, 1.545804], [2.877514, 6.987878, 1.545804]]}, "structure_after_relaxing_A": {"symbols": ["O", "O", "O", "O", "O", "O", "O", "O", "O", "O", "O", "O", "In", "In", "Al", "Al", "Al", "Al", "Ga", "Ga"], "cell": [[5.785, 0.0, 0.0], [-2.9179, 11.843862, 0.0], [0.0, 0.0, 3.106846]], "positions": [[0.160501, 1.72873, 0.0], [2.71066, 1.794949, 0.0], [0.06452, 5.763288, 0.0], [2.80258, 6.080573, 0.0], [0.156439, 10.048913, 0.0], [2.706598, 10.115132, 0.0], [4.316988, 0.12391, 1.553423], [1.453603, 3.632158, 1.553423], [4.282529, 3.812964, 1.553423], [-1.415429, 8.030898, 1.553423], [1.413497, 8.211704, 1.553423], [-1.449889, 11.719952, 1.553423], [2.924389, 3.939276, 0.0], [-0.05729, 7.904585, 0.0], [1.286332, 1.694233, 1.553423], [1.580768, 10.149629, 1.553423], [4.327314, 0.985508, 0.0], [-1.460214, 10.858353, 0.0], [0.009222, 4.766872, 1.553423], [2.857878, 7.076989, 1.553423]]}}], "superlattice": {"thicknesses_A": {"β-Al₀.₂₅Ga₁.₇₅O₃": 10.6, "β-AlIn₀.₅Ga₀.₅O₃": 10.9}, "atoms_held": [2, 5, 9, 12, 16, 19, 22, 25, 29, 32, 36, 39, 44, 47, 50, 53, 58, 61, 64, 67, 71, 74, 78, 81, 85, 88, 93, 96, 100, 103, 107, 110, 113, 116, 121, 124, 127, 130, 135, 138], "structure_before_relaxing_A": {"symbols": ["O", "O", "O", "O", "O", "O", "O", "O", "O", "O", "O", "O", "O", "O", "O", "O", "O", "O", "O", "O", "O", "O", "O", "O", "O", "O", "O", "O", "O", "O", "O", "O", "O", "O", "O", "O", "O", "O", "O", "O", "O", "O", "Al", "Al", "Al", "Al", "Ga", "Ga", "Ga", "Ga", "Ga", "Ga", "Ga", "Ga", "Ga", "Ga", "Ga", "Ga", "Ga", "Ga", "Ga", "Ga", "Ga", "Ga", "Ga", "Ga", "Ga", "Ga", "Ga", "Ga", "O", "O", "O", "O", "O", "O", "O", "O", "O", "O", "O", "O", "O", "O", "O", "O", "O", "O", "O", "O", "O", "O", "O", "O", "O", "O", "O", "O", "O", "O", "O", "O", "O", "O", "O", "O", "O", "O", "O", "O", "O", "O", "In", "In", "In", "In", "In", "In", "In", "Al", "Al", "Al", "Al", "Al", "Al", "Al", "Al", "Al", "Al", "Al", "Al", "Al", "Al", "Ga", "Ga", "Ga", "Ga", "Ga", "Ga", "Ga"], "cell": [[5.785, 0.0, 0.0], [-2.9179, 11.843862, 0.0], [0.0, 0.0, 21.435155]], "positions": [[0.157082, 1.990999, 0.0], [0.157082, 1.990999, 3.017484], [0.157082, 1.990999, 6.034968], [0.157082, 1.990999, 9.052452], [2.77587, 2.116999, 3.017484], [2.77587, 2.116999, 6.034968], [2.77587, 2.116999, 9.052452], [0.026928, 5.853687, 0.0], [0.026928, 5.853687, 3.017484], [0.026928, 5.853687, 6.034968], [0.026928, 5.853687, 9.052452], [2.831387, 5.894978, 3.017484], [2.831387, 5.894978, 6.034968], [2.831387, 5.894978, 9.052452], [0.114387, 9.785463, 0.0], [0.114387, 9.785463, 3.017484], [0.114387, 9.785463, 6.034968], [0.114387, 9.785463, 9.052452], [2.722528, 9.902598, 3.017484], [2.722528, 9.902598, 6.034968], [2.722528, 9.902598, 9.052452], [4.29579, 0.057468, 1.508742], [4.29579, 0.057468, 4.526226], [4.29579, 0.057468, 7.54371], [1.608932, 3.893944, 1.508742], [1.608932, 3.893944, 4.526226], [1.608932, 3.893944, 7.54371], [1.608932, 3.893944, 10.561194], [4.114843, 3.992403, 1.508742], [4.114843, 3.992403, 4.526226], [4.114843, 3.992403, 7.54371], [-1.323788, 7.848258, 1.508742], [-1.323788, 7.848258, 4.526226], [-1.323788, 7.848258, 7.54371], [-1.323788, 7.848258, 10.561194], [1.297678, 7.954128, 1.508742], [1.297678, 7.954128, 4.526226], [1.297678, 7.954128, 7.54371], [-1.413045, 11.827394, 1.508742], [-1.413045, 11.827394, 4.526226], [-1.413045, 11.827394, 7.54371], [-1.413045, 11.827394, 10.561194], [2.962351, 4.040322, 0.0], [2.962351, 4.040322, 3.017484], [2.962351, 4.040322, 6.034968], [2.962351, 4.040322, 9.052452], [-0.109235, 7.778723, 3.017484], [-0.109235, 7.778723, 6.034968], [-0.109235, 7.778723, 9.052452], [1.374997, 1.91109, 1.508742], [1.374997, 1.91109, 4.526226], [1.374997, 1.91109, 7.54371], [1.513877, 9.958215, 1.508742], [1.513877, 9.958215, 4.526226], [1.513877, 9.958215, 7.54371], [1.513877, 9.958215, 10.561194], [4.33982, 1.100389, 0.0], [4.33982, 1.100389, 3.017484], [4.33982, 1.100389, 6.034968], [4.33982, 1.100389, 9.052452], [-1.459147, 10.781283, 3.017484], [-1.459147, 10.781283, 6.034968], [-1.459147, 10.781283, 9.052452], [-0.02691, 4.808947, 1.508742], [-0.02691, 4.808947, 4.526226], [-0.02691, 4.808947, 7.54371], [2.86665, 6.941329, 1.508742], [2.86665, 6.941329, 4.526226], [2.86665, 6.941329, 7.54371], [2.86665, 6.941329, 10.561194], [0.160501, 1.72873, 12.114617], [0.160501, 1.72873, 15.221463], [0.160501, 1.72873, 18.328309], [2.71066, 1.794949, 12.114617], [2.71066, 1.794949, 15.221463], [2.71066, 1.794949, 18.328309], [2.71066, 1.794949, 0.0], [0.06452, 5.763288, 12.114617], [0.06452, 5.763288, 15.221463], [0.06452, 5.763288, 18.328309], [2.80258, 6.080573, 12.114617], [2.80258, 6.080573, 15.221463], [2.80258, 6.080573, 18.328309], [2.80258, 6.080573, 0.0], [0.156439, 10.048913, 12.114617], [0.156439, 10.048913, 15.221463], [0.156439, 10.048913, 18.328309], [2.706598, 10.115132, 12.114617], [2.706598, 10.115132, 15.221463], [2.706598, 10.115132, 18.328309], [2.706598, 10.115132, 0.0], [4.316988, 0.12391, 10.561194], [4.316988, 0.12391, 13.66804], [4.316988, 0.12391, 16.774886], [4.316988, 0.12391, 19.881732], [1.453603, 3.632158, 13.66804], [1.453603, 3.632158, 16.774886], [1.453603, 3.632158, 19.881732], [4.282529, 3.812964, 10.561194], [4.282529, 3.812964, 13.66804], [4.282529, 3.812964, 16.774886], [4.282529, 3.812964, 19.881732], [-1.415429, 8.030898, 13.66804], [-1.415429, 8.030898, 16.774886], [-1.415429, 8.030898, 19.881732], [1.413497, 8.211704, 10.561194], [1.413497, 8.211704, 13.66804], [1.413497, 8.211704, 16.774886], [1.413497, 8.211704, 19.881732], [-1.449889, 11.719952, 13.66804], [-1.449889, 11.719952, 16.774886], [-1.449889, 11.719952, 19.881732], [2.924389, 3.939276, 12.114617], [2.924389, 3.939276, 15.221463], [2.924389, 3.939276, 18.328309], [-0.05729, 7.904585, 12.114617], [-0.05729, 7.904585, 15.221463], [-0.05729, 7.904585, 18.328309], [-0.05729, 7.904585, 0.0], [1.286332, 1.694233, 10.561194], [1.286332, 1.694233, 13.66804], [1.286332, 1.694233, 16.774886], [1.286332, 1.694233, 19.881732], [1.580768, 10.149629, 13.66804], [1.580768, 10.149629, 16.774886], [1.580768, 10.149629, 19.881732], [4.327314, 0.985508, 12.114617], [4.327314, 0.985508, 15.221463], [4.327314, 0.985508, 18.328309], [-1.460214, 10.858353, 12.114617], [-1.460214, 10.858353, 15.221463], [-1.460214, 10.858353, 18.328309], [-1.460214, 10.858353, 0.0], [0.009222, 4.766872, 10.561194], [0.009222, 4.766872, 13.66804], [0.009222, 4.766872, 16.774886], [0.009222, 4.766872, 19.881732], [2.857878, 7.076989, 13.66804], [2.857878, 7.076989, 16.774886], [2.857878, 7.076989, 19.881732]]}, "structure_after_relaxing_A": {"symbols": ["O", "O", "O", "O", "O", "O", "O", "O", "O", "O", "O", "O", "O", "O", "O", "O", "O", "O", "O", "O", "O", "O", "O", "O", "O", "O", "O", "O", "O", "O", "O", "O", "O", "O", "O", "O", "O", "O", "O", "O", "O", "O", "Al", "Al", "Al", "Al", "Ga", "Ga", "Ga", "Ga", "Ga", "Ga", "Ga", "Ga", "Ga", "Ga", "Ga", "Ga", "Ga", "Ga", "Ga", "Ga", "Ga", "Ga", "Ga", "Ga", "Ga", "Ga", "Ga", "Ga", "O", "O", "O", "O", "O", "O", "O", "O", "O", "O", "O", "O", "O", "O", "O", "O", "O", "O", "O", "O", "O", "O", "O", "O", "O", "O", "O", "O", "O", "O", "O", "O", "O", "O", "O", "O", "O", "O", "O", "O", "O", "O", "In", "In", "In", "In", "In", "In", "In", "Al", "Al", "Al", "Al", "Al", "Al", "Al", "Al", "Al", "Al", "Al", "Al", "Al", "Al", "Ga", "Ga", "Ga", "Ga", "Ga", "Ga", "Ga"], "cell": [[5.785, 0.0, 0.0], [-2.9179, 11.843862, 0.0], [0.0, 0.0, 21.435155]], "positions": [[0.197105, 1.872706, -0.112483], [0.168793, 1.974583, 2.988565], [0.157082, 1.990999, 6.034968], [0.212672, 1.874302, 9.136065], [2.767554, 2.097019, 3.015641], [2.77587, 2.116999, 6.034968], [2.75442, 2.055394, 9.08207], [0.042687, 5.757597, -0.019733], [0.022597, 5.84629, 3.000171], [0.026928, 5.853687, 6.034968], [0.049684, 5.890957, 9.049498], [2.800718, 5.85836, 3.033889], [2.831387, 5.894978, 6.034968], [2.80833, 5.863186, 9.058006], [0.12931, 9.988142, -0.091192], [0.124077, 9.800905, 3.009822], [0.114387, 9.785463, 6.034968], [0.126846, 9.829138, 9.050197], [2.717628, 9.960099, 3.007203], [2.722528, 9.902598, 6.034968], [2.716442, 9.969672, 9.082557], [4.299831, 0.097477, 1.480614], [4.29579, 0.057468, 4.526226], [4.304632, 0.079867, 7.557809], [1.594428, 3.845133, 1.491577], [1.608932, 3.893944, 4.526226], [1.596952, 3.874888, 7.546338], [1.537645, 3.747605, 10.458862], [4.088933, 3.963808, 1.531617], [4.114843, 3.992403, 4.526226], [4.118594, 3.983143, 7.515274], [-1.414142, 7.878867, 1.650026], [-1.323788, 7.848258, 4.526226], [-1.332614, 7.845643, 7.51951], [-1.370768, 7.922359, 10.417358], [1.355847, 8.013474, 1.575355], [1.297678, 7.954128, 4.526226], [1.30776, 7.967305, 7.538054], [-1.420486, 11.771844, 1.427548], [-1.413045, 11.827394, 4.526226], [-1.405994, 11.810853, 7.549659], [-1.424653, 11.792325, 10.652661], [2.921849, 3.966761, 0.049947], [2.949064, 4.006401, 3.038365], [2.962351, 4.040322, 6.034968], [2.939021, 3.978507, 8.981795], [-0.101246, 7.800222, 3.054139], [-0.109235, 7.778723, 6.034968], [-0.091798, 7.838586, 8.993034], [1.361383, 1.844373, 1.45329], [1.374997, 1.91109, 4.526226], [1.36361, 1.873583, 7.569872], [1.574878, 10.030971, 1.454982], [1.513877, 9.958215, 4.526226], [1.523266, 9.994616, 7.558862], [1.564877, 10.053492, 10.634842], [4.336145, 1.07428, -0.081044], [4.341926, 1.097355, 3.011482], [4.33982, 1.100389, 6.034968], [4.346305, 1.092555, 9.098215], [-1.443553, 10.795642, 2.992872], [-1.459147, 10.781283, 6.034968], [-1.448102, 10.81141, 9.097044], [-0.043616, 4.756085, 1.517222], [-0.02691, 4.808947, 4.526226], [-0.030794, 4.819743, 7.548233], [2.843391, 6.894078, 1.529597], [2.86665, 6.941329, 4.526226], [2.863945, 6.931209, 7.548444], [2.863311, 6.993283, 10.507281], [0.166364, 1.811354, 12.137003], [0.160501, 1.72873, 15.221463], [0.158817, 1.789868, 18.322671], [2.732571, 1.858376, 12.10312], [2.71066, 1.794949, 15.221463], [2.722448, 1.828964, 18.337483], [2.743205, 2.038822, -0.055691], [0.027494, 5.70089, 12.109541], [0.06452, 5.763288, 15.221463], [-0.007343, 5.700029, 18.359124], [2.814084, 6.108305, 12.127536], [2.80258, 6.080573, 15.221463], [2.750195, 6.070992, 18.302105], [2.802811, 5.885966, -0.033716], [0.134904, 9.990627, 12.166171], [0.156439, 10.048913, 15.221463], [0.151433, 10.014428, 18.327976], [2.749095, 10.051378, 12.195904], [2.706598, 10.115132, 15.221463], [2.715896, 10.102911, 18.307827], [2.743312, 10.05324, -0.114244], [4.305771, 0.110391, 10.649018], [4.31924, 0.118988, 13.669183], [4.316988, 0.12391, 16.774886], [4.31074, 0.08377, 19.806147], [1.482981, 3.647214, 13.654864], [1.453603, 3.632158, 16.774886], [1.530891, 3.7171, 19.980171], [4.193805, 3.920915, 10.351674], [4.279284, 3.792147, 13.65162], [4.282529, 3.812964, 16.774886], [4.15172, 3.893701, 20.090929], [-1.405386, 8.019748, 13.656072], [-1.415429, 8.030898, 16.774886], [-1.458183, 7.95797, 19.883164], [1.345682, 8.046205, 10.488924], [1.389408, 8.194031, 13.659167], [1.413497, 8.211704, 16.774886], [1.395417, 8.148454, 19.884457], [-1.439237, 11.752131, 13.681721], [-1.449889, 11.719952, 16.774886], [-1.427094, 11.780515, 19.84634], [2.971189, 4.00371, 12.050261], [2.924389, 3.939276, 15.221463], [2.95315, 3.97202, 18.376061], [-0.093365, 7.8292, 12.064924], [-0.05729, 7.904585, 15.221463], [-0.071504, 7.846323, 18.342954], [-0.120422, 7.846545, 0.023681], [1.357593, 1.799836, 10.633496], [1.299968, 1.733477, 13.690292], [1.286332, 1.694233, 16.774886], [1.350309, 1.78076, 19.830497], [1.560644, 10.123453, 13.693879], [1.580768, 10.149629, 16.774886], [1.559796, 10.092579, 19.823575], [4.344851, 1.034403, 12.156551], [4.327314, 0.985508, 15.221463], [4.339234, 1.008822, 18.30446], [-1.448159, 10.853938, 12.162389], [-1.460214, 10.858353, 15.221463], [-1.45288, 10.847743, 18.321613], [-1.454665, 10.851354, -0.08736], [0.00048, 4.775263, 10.506587], [0.013372, 4.744906, 13.676391], [0.009222, 4.766872, 16.774886], [-0.024627, 4.703566, 19.930486], [2.851616, 7.090951, 13.677346], [2.857878, 7.076989, 16.774886], [2.822526, 6.977751, 19.908267]]}}, "run_times": ["r²SCAN relaxation of a strained layer in the DFT code, 2 runs (20 atoms): 21 to 49 s each on 16 vCPUs (AMD EPYC).", "r²SCAN bands and permittivity of a strained layer in the DFT code, 2 runs (20 atoms): 59 to 200 s each on 16 vCPUs (AMD EPYC, Intel Xeon).", "r²SCAN, HSE06, dielectric-dependent hybrid and spin–orbit levels of a strained layer in the DFT code, 2 runs (20 atoms): 73 to 144 s each on 16 vCPUs (AMD EPYC).", "r²SCAN relaxation of the superlattice (140 atoms): 97 s on 16 vCPUs (AMD EPYC)."]}